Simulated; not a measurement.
{"material": "amorphous SiO₂/largely crystalline HfO₂ with an oxide layer of Ho, at 3.6×10¹⁴ cations/cm²", "family": "thinner and thicker dipole layers between amorphous silica and largely crystalline hafnia", "design": {"dopant": "Ho", "codopant": null, "share": 50, "cations": 4}, "added_cations_1e14_per_cm2": {"Ho": 3.63}, "method": "Learned potentials made this structure. NEP89 quenched the two films, and PET-MAD relaxed them, and then, with every mass set to 25 u, melted the middle of the stack at 5000 K, held it at 3200 K for 4.5 ps, cooled it to 1400 K in 9 ps and then to 100 K, and relaxed it. r²SCAN in our DFT code at 500 eV (PAW, Γ point, dipole correction) then relaxed it for up to 12 steps, towards 0.12 eV/Å. Atoms tagged 0 stayed where the potentials put them, and those tagged 2 moved as one body. The undoped stacks' and crystalline oxides' values were calculated beforehand in our DFT code, with the same PAW files. A threshold shift is the vacuum step of a blank, which is the same stack with a layer of HfO₂, less this stack's. The learned potential is poor for open 4f shells, so it melted Y in place of Ho, and only the DFT relaxation tells the two apart. There Ho is trivalent, with its 4f electrons held in the core, so their levels are left out of the gap. The blank's layer has as many cations as this one. What HSE06 adds to the blank is taken from a blank with eight. No cell was tested for whether bonds still join the silica to the hafnia.", "check_against_measurements": "At this dose the method failed its check. With La, Al and Y, mean shifts from the blank were 0.165 V off, where predicting no shift gives 0.166, though the three came out in the measured order. From the stack with no layer, which wasn't the check's zero, they were 0.05 V off. The measured values were interpolated or scaled from other doses, and the other elements and quantities are unchecked at this one. No measured shift was compared for Ho.", "limits": "There is no silicon channel, gate metal or fixed charge, and the layer was put at the interface by hand. The potentials have no explicit long-range electrostatics. PET-MAD's energies favour large dipoles more than r²SCAN's do, so it probably exaggerates differences between layers. The slab's free faces can set its gap. The melt's height is fixed by an assumed volume for each oxide, which the added thickness mostly repeats.", "note": "This is one small glass. Its step scatters from glass to glass by 0.6 to 1.2 V, depending on the layer, so only the mean of many is a prediction. A state's shares are as our DFT code divides it among the atoms, and another division would give other shares.", "caution": "Some of these results are doubtful; see the notes after them.", "zero_of_the_shifts": "The blank only adds HfO₂ to HfO₂, which should shift nothing, yet its vacuum step lies 0.21 ± 0.05 V from that of the stack with no layer, for an unknown cause. So the zero of these shifts is unsure by about that much, and those from the blank were mostly more negative than the measured ones. This layer's mean shift is negative from the blank and positive from the stack with no layer, so the calculation doesn't show which way it moves a threshold.", "threshold_shift_of_all_cells_V": {"mean": -0.063, "standard_error": 0.062, "cells": 128, "mean_from_the_stack_with_no_layer": 0.15}, "r2SCAN": {"vacuum_step_hafnia_less_silica_eV": -1.017, "slab_gap_eV": 4.273, "highest_filled_state_shares": {"Si": 0.0, "O": 0.95, "Hf": 0.03, "Ho": 0.02}, "lowest_empty_state_shares": {"Si": 0.0, "O": 0.39, "Hf": 0.61, "Ho": 0.01}, "threshold_shift_V": -0.339, "largest_force_left_eV_per_angstrom": 0.12, "dopants": {"Ho": {"effective_coordination_number": 5.06, "oxygen_bond_angstrom": 2.246, "share_of_its_oxygens_on_Si": 0.5, "share_of_its_oxygens_on_Hf": 0.71}}, "Si_O_Si_bridges": 43, "oxygens_on_one_Si": 10, "O_O_bonds": 0}, "structure_from_the_learned_potentials": {"cell_angstrom": [10.5, 10.5, 28.0], "elements": "Si Si O O O O Si Si O Si Si Si O O Si O O O O O Si Si Si O Si Si O O Si Si O Si O O O O O Si Si O O O O O O O O O O O Si O Si O O O Si O O O Si O O O O O O O O Si Si O O O O O O O O Hf Hf O Hf Hf O O Hf O O Hf Hf O O O Hf O O O O O O O Hf O O Hf Hf Hf Hf O O Hf Hf O O O Hf Hf O O O O O O Hf O O Hf Hf O O O O Hf O O Hf O O O Hf O Hf O O O Ho Ho O Ho O O O Ho", "tags": "0101000101110111110101010110000011101111000110111011010110100001100110101222221122222221122112121212111111122221122122211121221212122111112211111111111111", "positions_angstrom": [[0.085, 1.847, 6.321], [1.107, 8.242, 9.354], [5.733, 1.923, 8.984], [1.478, 3.035, 11.639], [9.48, 2.924, 5.69], [9.494, 8.159, 6.261], [8.336, 3.964, 6.317], [0.212, 9.164, 13.388], [6.788, 7.422, 6.031], [3.06, 2.652, 11.398], [6.88, 2.079, 10.13], [2.401, 10.035, 11.677], [6.843, 3.628, 5.742], [2.925, 6.707, 11.788], [4.198, 7.659, 11.457], [1.485, 5.371, 13.801], [5.43, 7.06, 12.286], [9.368, 9.473, 12.596], [8.656, 5.58, 6.212], [7.907, 7.36, 13.154], [0.212, 9.227, 6.612], [0.206, 3.977, 11.244], [4.4, 2.756, 8.589], [0.72, 5.504, 11.329], [8.275, 7.118, 6.693], [8.706, 7.252, 9.819], [1.668, 9.26, 10.487], [4.267, 8.167, 5.25], [3.259, 9.254, 6.0], [3.869, 7.798, 8.368], [1.657, 8.867, 5.889], [5.261, 3.991, 6.003], [5.756, 7.944, 16.669], [8.343, 5.884, 10.588], [10.462, 9.122, 14.979], [4.216, 2.88, 5.378], [3.774, 9.167, 12.034], [6.729, 0.847, 15.503], [6.571, 6.468, 13.289], [3.554, 3.164, 9.924], [1.594, 2.156, 5.772], [10.28, 0.24, 6.125], [2.362, 7.375, 8.796], [4.571, 7.834, 9.868], [3.104, 0.975, 11.41], [8.092, 7.309, 8.313], [8.368, 1.659, 9.548], [4.078, 3.059, 12.564], [7.082, 3.666, 10.472], [3.715, 9.208, 7.57], [7.957, 4.579, 11.447], [8.014, 8.431, 10.669], [5.203, 6.975, 5.929], [6.956, 4.959, 12.695], [8.313, 3.641, 7.897], [6.678, 9.557, 12.695], [7.946, 8.76, 12.264], [0.012, 2.103, 7.923], [10.328, 7.393, 9.836], [4.516, 6.73, 7.369], [3.172, 1.799, 6.049], [5.078, 5.465, 5.303], [3.427, 1.845, 7.66], [1.364, 10.203, 12.898], [10.189, 3.699, 9.754], [3.462, 0.288, 5.493], [4.916, 3.97, 7.615], [8.248, 0.433, 16.029], [6.382, 1.337, 11.412], [9.313, 2.744, 8.791], [1.514, 6.272, 12.479], [0.502, 9.185, 8.231], [3.761, 2.844, 15.306], [4.352, 4.322, 20.938], [1.875, 2.567, 22.695], [4.684, 6.072, 22.749], [9.934, 2.564, 22.75], [1.876, 6.069, 22.696], [3.392, 0.788, 17.242], [9.638, 6.124, 17.57], [3.242, 9.569, 21.222], [7.124, 9.57, 22.694], [5.829, 7.818, 22.324], [0.578, 4.314, 22.325], [4.352, 0.82, 20.938], [1.824, 7.819, 20.737], [0.577, 7.815, 22.324], [3.287, 7.599, 17.183], [6.138, 1.5, 16.866], [0.58, 0.815, 22.325], [8.492, 9.568, 21.222], [0.478, 7.951, 17.259], [5.856, 6.089, 18.458], [9.604, 0.816, 20.937], [4.346, 2.662, 17.372], [7.074, 7.815, 20.737], [3.118, 9.089, 15.091], [1.875, 9.567, 22.695], [0.866, 5.301, 16.645], [7.126, 6.07, 22.697], [8.4, 7.712, 17.051], [2.57, 9.538, 19.073], [6.998, 4.317, 18.507], [5.71, 2.686, 18.934], [8.586, 4.43, 17.131], [1.917, 7.628, 18.698], [1.72, 4.428, 18.659], [3.241, 6.071, 21.222], [5.827, 0.818, 22.325], [4.684, 9.568, 22.749], [7.122, 2.567, 22.694], [4.294, 9.456, 16.576], [9.535, 9.42, 16.789], [9.935, 6.066, 22.747], [1.824, 4.318, 20.739], [5.74, 4.198, 16.71], [8.491, 2.565, 21.223], [8.492, 6.066, 21.222], [4.682, 2.571, 22.75], [3.113, 4.284, 17.227], [3.049, 2.58, 19.105], [8.267, 9.688, 18.832], [9.602, 4.314, 20.938], [8.256, 2.424, 18.934], [3.242, 2.57, 21.222], [7.074, 0.817, 20.738], [0.645, 2.732, 18.429], [5.827, 4.319, 22.326], [2.08, 4.089, 15.339], [7.072, 4.32, 20.739], [8.27, 6.072, 19.115], [1.824, 0.82, 20.737], [9.603, 7.817, 20.935], [6.845, 7.943, 18.45], [0.462, 6.044, 19.064], [3.026, 6.026, 19.194], [6.853, 0.872, 18.717], [3.48, 5.796, 15.179], [4.353, 7.82, 20.936], [9.934, 9.566, 22.749], [1.842, 0.931, 18.586], [0.2, 0.326, 17.535], [4.874, 6.138, 16.57], [5.672, 9.684, 18.495], [9.3, 3.886, 12.094], [5.631, 10.211, 15.154], [5.232, 0.498, 12.898], [5.39, 3.784, 14.242], [6.031, 6.011, 14.725], [9.682, 2.428, 16.891], [0.854, 7.672, 13.066], [0.655, 2.783, 15.433], [6.602, 1.922, 14.301], [1.898, 7.383, 15.38]]}, "structure_after_r2SCAN": {"cell_angstrom": [10.5, 10.5, 28.0], "elements": "Si Si O O O O Si Si O Si Si Si O O Si O O O O O Si Si Si O Si Si O O Si Si O Si O O O O O Si Si O O O O O O O O O O O Si O Si O O O Si O O O Si O O O O O O O O Si Si O O O O O O O O Hf Hf O Hf Hf O O Hf O O Hf Hf O O O Hf O O O O O O O Hf O O Hf Hf Hf Hf O O Hf Hf O O O Hf Hf O O O O O O Hf O O Hf Hf O O O O Hf O O Hf O O O Hf O Hf O O O Ho Ho O Ho O O O Ho", "tags": "0101000101110111110101010110000011101111000110111011010110100001100110101222221122222221122112121212111111122221122122211121221212122111112211111111111111", "positions_angstrom": [[0.085, 1.847, 6.321], [1.119, 8.257, 9.359], [5.733, 1.923, 8.984], [1.54, 3.05, 11.631], [9.48, 2.924, 5.69], [9.494, 8.159, 6.261], [8.336, 3.964, 6.317], [0.337, 9.178, 13.352], [6.788, 7.422, 6.031], [3.126, 2.67, 11.4], [6.897, 2.025, 10.118], [2.503, 10.057, 11.641], [6.843, 3.628, 5.742], [3.043, 6.703, 11.772], [4.295, 7.674, 11.433], [1.611, 5.369, 13.764], [5.554, 7.109, 12.248], [9.51, 9.447, 12.517], [8.656, 5.58, 6.212], [8.039, 7.341, 13.131], [0.212, 9.227, 6.612], [0.269, 3.997, 11.238], [4.4, 2.756, 8.589], [0.813, 5.521, 11.3], [8.275, 7.118, 6.693], [8.71, 7.254, 9.819], [1.741, 9.274, 10.47], [4.267, 8.167, 5.25], [3.259, 9.254, 6.0], [3.869, 7.798, 8.368], [1.657, 8.867, 5.889], [5.261, 3.991, 6.003], [5.872, 8.033, 16.652], [8.363, 5.852, 10.537], [10.581, 9.165, 14.94], [4.216, 2.88, 5.378], [3.877, 9.188, 11.999], [6.858, 0.96, 15.481], [6.674, 6.495, 13.265], [3.585, 3.202, 9.921], [1.594, 2.156, 5.772], [10.28, 0.24, 6.125], [2.362, 7.375, 8.796], [4.615, 7.839, 9.838], [3.186, 1.0, 11.375], [8.092, 7.309, 8.313], [8.379, 1.628, 9.51], [4.153, 3.082, 12.558], [7.135, 3.588, 10.54], [3.715, 9.208, 7.57], [8.014, 4.568, 11.442], [8.005, 8.421, 10.681], [5.203, 6.975, 5.929], [7.01, 4.977, 12.675], [8.313, 3.641, 7.897], [6.84, 9.583, 12.831], [8.054, 8.764, 12.276], [0.012, 2.103, 7.923], [10.334, 7.424, 9.863], [4.516, 6.73, 7.369], [3.172, 1.799, 6.049], [5.078, 5.465, 5.303], [3.427, 1.845, 7.66], [1.484, 10.225, 12.875], [10.196, 3.683, 9.769], [3.462, 0.288, 5.493], [4.916, 3.97, 7.615], [8.386, 0.541, 15.981], [6.399, 1.201, 11.348], [9.313, 2.744, 8.791], [1.627, 6.278, 12.455], [0.502, 9.185, 8.231], [3.889, 2.942, 15.3], [4.502, 4.44, 20.908], [2.026, 2.685, 22.666], [4.834, 6.19, 22.72], [10.084, 2.683, 22.72], [2.026, 6.187, 22.666], [3.536, 0.901, 17.216], [9.777, 6.24, 17.546], [3.392, 9.687, 21.193], [7.274, 9.688, 22.664], [5.98, 7.936, 22.294], [0.728, 4.432, 22.295], [4.502, 0.938, 20.909], [1.974, 7.938, 20.707], [0.727, 7.933, 22.294], [3.403, 7.685, 17.152], [6.319, 1.66, 16.84], [0.73, 0.933, 22.296], [8.642, 9.686, 21.193], [0.615, 8.071, 17.231], [6.007, 6.193, 18.426], [9.754, 0.934, 20.908], [4.496, 2.77, 17.355], [7.225, 7.933, 20.707], [3.231, 9.171, 15.082], [2.026, 9.685, 22.666], [1.04, 5.452, 16.627], [7.276, 6.188, 22.667], [8.541, 7.832, 17.022], [2.726, 9.649, 19.028], [7.146, 4.42, 18.475], [5.855, 2.793, 18.929], [8.759, 4.523, 17.126], [2.052, 7.739, 18.671], [1.866, 4.546, 18.634], [3.391, 6.189, 21.193], [5.977, 0.936, 22.295], [4.834, 9.686, 22.72], [7.272, 2.685, 22.665], [4.396, 9.544, 16.571], [9.681, 9.533, 16.757], [10.085, 6.184, 22.718], [1.974, 4.436, 20.71], [5.882, 4.295, 16.687], [8.641, 2.683, 21.194], [8.642, 6.184, 21.192], [4.832, 2.69, 22.721], [3.275, 4.406, 17.211], [3.19, 2.694, 19.075], [8.412, 9.799, 18.807], [9.752, 4.432, 20.909], [8.409, 2.534, 18.91], [3.392, 2.688, 21.193], [7.224, 0.935, 20.708], [0.789, 2.848, 18.415], [5.977, 4.437, 22.296], [2.212, 4.176, 15.336], [7.222, 4.438, 20.71], [8.414, 6.19, 19.079], [1.974, 0.938, 20.708], [9.753, 7.935, 20.906], [6.985, 8.049, 18.411], [0.596, 6.156, 19.042], [3.167, 6.142, 19.161], [6.999, 0.982, 18.693], [3.589, 5.908, 15.152], [4.503, 7.938, 20.906], [10.084, 9.684, 22.72], [1.991, 1.045, 18.561], [0.335, 0.439, 17.525], [4.989, 6.221, 16.55], [5.823, 9.804, 18.458], [9.377, 3.935, 12.113], [5.732, 10.333, 15.19], [5.335, 0.476, 12.932], [5.48, 3.836, 14.209], [6.134, 6.061, 14.703], [9.815, 2.514, 16.924], [0.997, 7.687, 13.055], [0.784, 2.895, 15.486], [6.676, 1.985, 14.238], [2.016, 7.459, 15.369]]}, "notes_on_the_results": {"known_limit": "Where our DFT code holds a lanthanide's 4f shell in the core, it uses pslibrary's PAW files with an added f projector. That projector was set by agreement with VASP, so a repeat in VASP isn't wholly independent. "}, "run_times": ["melt and quench of 2 cells with the learned potential PET-MAD, 64 runs (154 atoms): 1,901 to 5,498 s each on 4 vCPUs (AMD EPYC, Intel Xeon).", "r²SCAN relaxation in our DFT code, 128 runs (154 atoms): 103 to 530 s each on 16 vCPUs (AMD EPYC, Intel Xeon).", "HSE06 single point in our DFT code, 4 runs (154 atoms): 610 to 1,066 s each on 16 vCPUs (AMD EPYC, Intel Xeon)."]}